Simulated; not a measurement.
{"material": "amorphous SiO₂/largely crystalline HfO₂ with an oxide layer of 50% Be and 50% Tm", "family": "dipole layers between amorphous silica and largely crystalline hafnia", "design": {"dopant": "Be", "codopant": "Tm", "share": 50}, "added_cations_1e14_per_cm2": {"Be": 3.63, "Tm": 3.63}, "method": "Learned potentials made this structure. NEP89 quenched the two films, and PET-MAD relaxed them, and then, with every mass set to 25 u, melted the middle of the stack at 5000 K, held it at 3200 K for 4.5 ps, cooled it to 1400 K in 9 ps and then to 100 K, and relaxed it. r²SCAN in our DFT code at 500 eV (PAW, Γ point, dipole correction) then relaxed it for up to 12 steps, towards 0.12 eV/Å. Atoms tagged 0 stayed where the potentials put them, and those tagged 2 moved as one body. The undoped stacks' and crystalline oxides' values were calculated beforehand in our DFT code, with the same PAW files. A threshold shift is the vacuum step of a blank, which is the same stack with a layer of HfO₂, less this stack's. The learned potential is poor for open 4f shells, so it melted Lu in place of Tm, and only the DFT relaxation tells the two apart. There Tm is trivalent, with its 4f electrons held in the core, so their levels are left out of the gap.", "check_against_measurements": "This method missed its check: for six elements, differences between mean shifts were 0.32 V off, where 0.25 was allowed and predicting no change gives 0.44. That supports a large change's direction, and not its size. The other quantities are unchecked. No measured shift was compared for Be. No measured shift was compared for Tm.", "limits": "There is no silicon channel, gate metal or fixed charge, and the layer was put at the interface by hand. The potentials have no explicit long-range electrostatics. PET-MAD's energies favour large dipoles more than r²SCAN's do, so it probably exaggerates differences between layers. The slab's free faces can set its gap. The melt's height is fixed by an assumed volume for each oxide, which the added thickness mostly repeats.", "note": "This is one small glass. Its step scatters from glass to glass by 0.6 to 1.2 V, depending on the layer, so only the mean of many is a prediction. A state's shares are as our DFT code divides it among the atoms, and another division would give other shares.", "caution": "Some of these results are doubtful; see the notes after them.", "zero_of_the_shifts": "The blank only adds HfO₂ to HfO₂, which should shift nothing, yet its vacuum step lies 0.26 ± 0.05 V from that of the stack with no layer, for an unknown cause. So the zero of these shifts is unsure by about that much, and those from the blank were mostly more negative than the measured ones. This layer's mean shift is negative from the blank and positive from the stack with no layer, so the calculation doesn't show which way it moves a threshold.", "threshold_shift_of_all_cells_V": {"mean": -0.06, "standard_error": 0.083, "cells": 127, "mean_from_the_stack_with_no_layer": 0.203}, "r2SCAN": {"vacuum_step_hafnia_less_silica_eV": -1.763, "slab_gap_eV": 3.872, "highest_filled_state_shares": {"Si": 0.03, "O": 0.95, "Hf": 0.0, "Be": 0.0, "Tm": 0.01}, "lowest_empty_state_shares": {"Si": 0.0, "O": 0.4, "Hf": 0.59, "Be": 0.0, "Tm": 0.0}, "threshold_shift_V": -0.078, "largest_force_left_eV_per_angstrom": 0.091, "dopants": {"Be": {"effective_coordination_number": 3.36, "oxygen_bond_angstrom": 1.598, "share_of_its_oxygens_on_Si": 0.5, "share_of_its_oxygens_on_Hf": 0.58}, "Tm": {"effective_coordination_number": 5.62, "oxygen_bond_angstrom": 2.246, "share_of_its_oxygens_on_Si": 0.4, "share_of_its_oxygens_on_Hf": 0.7}}, "Si_O_Si_bridges": 39, "oxygens_on_one_Si": 18, "O_O_bonds": 0}, "structure_from_the_learned_potentials": {"cell_angstrom": [10.5, 10.5, 29.0], "elements": "Si O O O O Si Si O O O Si O Si O O Si Si O Si Si O O O O O O O Si O O Si O O O O O O O Si O Si Si O O Si O Si O O O O Si O O O O Si O O O Si O O Si O O Si O O Si Si Si O O O O Hf O O Hf Hf O O O O O Hf O O O O O Hf O O O Hf O O O O O O Hf O O Hf Hf Hf O O O O O Hf O O Hf Hf Hf O O Hf O O Hf O O O O Hf Hf O O Hf O Hf O Hf Hf O Hf Hf O O Be O Tm O O O Be O Tm Be O O O Be O Tm Tm", "tags": "111110100100100011010101010011010011110010011010100100100001111001011011112111211211121112121122212211112122121221111112222221212122112222122222111111111111111111", "positions_angstrom": [[9.806, 5.142, 14.258], [5.464, 8.914, 10.23], [1.478, 6.605, 12.185], [10.093, 10.057, 11.801], [2.378, 2.129, 16.197], [1.683, 9.349, 6.193], [9.155, 6.91, 9.844], [3.358, 4.165, 8.789], [4.925, 0.256, 5.951], [0.078, 4.601, 12.919], [9.61, 0.079, 6.378], [5.833, 0.377, 8.418], [7.458, 10.468, 13.842], [0.012, 7.313, 9.07], [5.95, 8.423, 5.622], [5.747, 9.278, 8.688], [8.165, 1.959, 10.296], [7.852, 9.265, 12.755], [7.364, 8.308, 6.466], [8.636, 9.611, 11.315], [2.105, 6.207, 8.037], [3.867, 1.867, 14.141], [8.967, 1.576, 6.2], [8.654, 6.268, 14.061], [4.511, 8.769, 7.742], [4.024, 0.152, 11.601], [7.072, 8.589, 8.049], [4.584, 9.181, 6.148], [8.47, 8.218, 10.507], [2.147, 10.481, 14.506], [1.116, 0.447, 8.498], [6.333, 0.961, 13.25], [8.209, 4.13, 6.89], [3.106, 8.949, 5.47], [9.15, 7.682, 16.486], [5.327, 3.442, 12.74], [7.891, 0.336, 10.559], [5.454, 8.684, 12.886], [8.014, 2.541, 7.122], [8.266, 6.064, 8.79], [2.188, 9.192, 15.482], [0.682, 6.831, 7.665], [0.907, 7.991, 6.587], [1.798, 1.399, 12.177], [4.615, 9.159, 11.635], [1.533, 2.036, 8.484], [2.334, 1.604, 14.648], [8.243, 2.182, 8.694], [1.364, 4.915, 10.291], [2.145, 10.183, 7.505], [6.48, 2.259, 6.714], [2.705, 0.837, 10.979], [10.131, 0.107, 7.935], [10.202, 5.732, 7.009], [0.255, 5.675, 15.525], [7.892, 6.78, 6.296], [8.597, 5.654, 7.24], [3.987, 2.076, 7.524], [8.492, 9.428, 6.058], [9.56, 5.977, 11.093], [5.416, 2.221, 13.8], [3.578, 6.268, 10.41], [7.067, 2.945, 10.844], [5.31, 1.259, 7.155], [0.48, 10.253, 5.499], [3.438, 2.031, 10.174], [3.064, 2.584, 8.722], [1.672, 0.008, 9.98], [3.221, 8.344, 11.742], [2.675, 5.5, 9.356], [3.069, 6.77, 11.914], [0.517, 5.46, 11.577], [2.133, 1.111, 18.85], [6.075, 1.173, 17.329], [1.939, 9.338, 21.716], [0.683, 8.569, 15.444], [7.424, 2.759, 16.677], [9.093, 4.452, 17.537], [8.938, 9.338, 21.714], [4.741, 7.392, 16.453], [2.122, 5.931, 18.707], [3.69, 9.011, 23.529], [5.329, 9.18, 17.351], [10.26, 2.42, 19.382], [0.078, 10.164, 19.914], [1.935, 1.365, 21.514], [8.983, 4.107, 19.435], [8.013, 9.924, 17.583], [3.6, 5.19, 19.902], [5.438, 4.086, 21.714], [7.132, 4.91, 19.858], [8.939, 4.089, 21.718], [5.11, 8.648, 19.379], [6.38, 5.458, 12.099], [3.688, 1.318, 23.469], [0.188, 6.571, 23.479], [3.69, 10.45, 21.998], [2.598, 9.812, 16.966], [7.189, 6.569, 23.474], [1.94, 4.089, 21.713], [9.529, 2.25, 11.175], [7.212, 10.473, 19.894], [4.462, 0.107, 19.484], [5.356, 4.987, 18.761], [0.191, 3.76, 23.528], [9.194, 1.755, 16.856], [5.438, 7.865, 23.104], [0.188, 10.452, 21.999], [5.936, 1.558, 19.483], [7.187, 3.76, 23.53], [1.054, 7.452, 17.862], [0.188, 9.013, 23.528], [8.936, 1.366, 21.518], [4.639, 2.938, 18.797], [9.283, 9.62, 16.041], [6.484, 4.513, 17.145], [0.29, 5.017, 19.899], [9.086, 0.632, 18.843], [1.497, 9.409, 18.649], [8.938, 7.866, 23.105], [8.94, 6.617, 21.52], [3.69, 6.569, 23.476], [5.438, 2.614, 23.104], [5.436, 1.364, 21.518], [0.188, 1.319, 23.471], [1.644, 2.811, 19.659], [7.187, 9.011, 23.529], [3.228, 8.182, 19.276], [5.436, 6.612, 21.521], [0.008, 10.188, 17.489], [8.939, 2.614, 23.104], [1.938, 7.866, 23.108], [8.993, 3.925, 15.042], [5.789, 6.982, 18.442], [0.189, 5.204, 22.005], [5.44, 9.336, 21.712], [3.69, 5.203, 22.003], [7.189, 1.318, 23.475], [10.392, 1.332, 12.658], [7.189, 5.201, 22.003], [1.937, 6.617, 21.524], [1.939, 2.614, 23.1], [7.19, 10.452, 22.001], [3.688, 3.76, 23.528], [3.925, 5.957, 12.994], [6.582, 10.132, 16.894], [8.984, 0.557, 14.154], [6.834, 7.173, 13.217], [0.862, 2.282, 14.327], [3.708, 5.9, 17.39], [6.259, 2.663, 15.098], [5.014, 4.992, 12.694], [6.208, 6.796, 15.303], [8.009, 5.929, 16.204], [6.531, 3.944, 11.757], [7.722, 2.427, 18.92], [3.332, 8.087, 15.254], [7.142, 9.822, 15.302], [0.226, 7.222, 16.286], [1.705, 4.031, 18.047], [0.277, 3.254, 16.357], [3.742, 1.142, 17.454]]}, "structure_after_r2SCAN": {"cell_angstrom": [10.5, 10.5, 29.0], "elements": "Si O O O O Si Si O O O Si O Si O O Si Si O Si Si O O O O O O O Si O O Si O O O O O O O Si O Si Si O O Si O Si O O O O Si O O O O Si O O O Si O O Si O O Si O O Si Si Si O O O O Hf O O Hf Hf O O O O O Hf O O O O O Hf O O O Hf O O O O O O Hf O O Hf Hf Hf O O O O O Hf O O Hf Hf Hf O O Hf O O Hf O O O O Hf Hf O O Hf O Hf O Hf Hf O Hf Hf O O Be O Tm O O O Be O Tm Be O O O Be O Tm Tm", "tags": "111110100100100011010101010011010011110010011010100100100001111001011011112111211211121112121122212211112122121221111112222221212122112222122222111111111111111111", "positions_angstrom": [[9.875, 5.101, 14.223], [5.468, 8.874, 10.218], [1.419, 6.651, 12.121], [10.184, 10.095, 11.757], [2.457, 2.033, 16.178], [1.683, 9.349, 6.193], [9.16, 6.902, 9.838], [3.358, 4.165, 8.789], [4.925, 0.256, 5.951], [0.117, 4.554, 12.871], [9.61, 0.079, 6.378], [5.833, 0.377, 8.418], [7.573, 10.496, 13.782], [0.012, 7.313, 9.07], [5.95, 8.423, 5.622], [5.747, 9.278, 8.688], [8.21, 1.959, 10.293], [7.977, 9.27, 12.744], [7.364, 8.308, 6.466], [8.728, 9.625, 11.294], [2.105, 6.207, 8.037], [4.021, 1.713, 14.261], [8.967, 1.576, 6.2], [8.734, 6.235, 14.035], [4.511, 8.769, 7.742], [4.068, 0.116, 11.591], [7.072, 8.589, 8.049], [4.584, 9.181, 6.148], [8.505, 8.216, 10.518], [2.13, 10.474, 14.387], [1.116, 0.447, 8.498], [6.407, 0.927, 13.175], [8.209, 4.13, 6.89], [3.106, 8.949, 5.47], [9.308, 7.703, 16.441], [5.248, 3.371, 12.694], [7.951, 0.334, 10.551], [5.557, 8.656, 12.845], [8.014, 2.541, 7.122], [8.266, 6.064, 8.79], [2.288, 9.147, 15.306], [0.682, 6.831, 7.665], [0.907, 7.991, 6.587], [1.908, 1.449, 12.158], [4.653, 9.12, 11.637], [1.533, 2.036, 8.484], [2.41, 1.575, 14.608], [8.243, 2.182, 8.694], [1.363, 4.895, 10.274], [2.145, 10.183, 7.505], [6.48, 2.259, 6.714], [2.768, 0.822, 10.956], [10.131, 0.107, 7.935], [10.202, 5.732, 7.009], [0.354, 5.626, 15.457], [7.892, 6.78, 6.296], [8.597, 5.654, 7.24], [3.987, 2.076, 7.524], [8.492, 9.428, 6.058], [9.536, 5.943, 11.078], [5.499, 2.173, 13.752], [3.552, 6.296, 10.406], [7.121, 2.922, 10.898], [5.31, 1.259, 7.155], [0.48, 10.253, 5.499], [3.502, 2.007, 10.143], [3.064, 2.584, 8.722], [1.707, 0.009, 9.974], [3.262, 8.318, 11.827], [2.675, 5.5, 9.356], [3.032, 6.748, 11.92], [0.51, 5.45, 11.544], [2.415, 1.033, 18.686], [6.311, 1.245, 17.206], [2.168, 9.448, 21.552], [0.8, 8.501, 15.303], [7.675, 2.841, 16.474], [9.242, 4.491, 17.408], [9.167, 9.448, 21.55], [4.855, 7.488, 16.311], [2.275, 5.967, 18.615], [3.918, 9.122, 23.364], [5.454, 9.309, 17.192], [10.572, 2.495, 19.171], [0.291, 10.242, 19.768], [2.164, 1.475, 21.35], [9.213, 4.155, 19.3], [8.203, 9.943, 17.492], [3.813, 5.284, 19.767], [5.667, 4.196, 21.55], [7.347, 4.992, 19.687], [9.168, 4.2, 21.554], [5.336, 8.719, 19.242], [6.321, 5.408, 12.11], [3.917, 1.429, 23.305], [0.416, 6.681, 23.315], [3.919, 10.561, 21.834], [2.759, 9.734, 16.787], [7.418, 6.68, 23.31], [2.169, 4.2, 21.549], [9.607, 2.262, 11.108], [7.434, 10.585, 19.758], [4.725, 0.176, 19.328], [5.522, 5.068, 18.59], [0.42, 3.87, 23.364], [9.388, 1.76, 16.753], [5.667, 7.975, 22.94], [0.416, 10.563, 21.835], [6.15, 1.676, 19.307], [7.416, 3.87, 23.366], [1.228, 7.466, 17.733], [0.417, 9.123, 23.364], [9.165, 1.476, 21.354], [4.761, 2.998, 18.709], [9.449, 9.628, 15.949], [6.63, 4.506, 17.016], [0.481, 5.176, 19.73], [9.29, 0.704, 18.7], [1.681, 9.435, 18.512], [9.167, 7.976, 22.941], [9.169, 6.727, 21.356], [3.919, 6.68, 23.312], [5.667, 2.724, 22.94], [5.665, 1.475, 21.354], [0.417, 1.43, 23.307], [1.994, 2.75, 19.449], [7.416, 9.121, 23.365], [3.458, 8.27, 19.131], [5.665, 6.723, 21.357], [0.21, 10.204, 17.34], [9.168, 2.724, 22.94], [2.166, 7.977, 22.944], [9.062, 3.87, 14.979], [6.021, 7.072, 18.23], [0.418, 5.315, 21.841], [5.668, 9.446, 21.548], [3.918, 5.313, 21.839], [7.418, 1.429, 23.311], [10.486, 1.381, 12.6], [7.418, 5.312, 21.838], [2.166, 6.727, 21.359], [2.168, 2.725, 22.936], [7.419, 10.563, 21.837], [3.917, 3.871, 23.364], [3.794, 5.82, 12.97], [6.789, 10.196, 16.793], [9.078, 0.642, 14.063], [6.963, 7.149, 13.098], [0.984, 2.336, 14.287], [3.906, 5.974, 17.278], [6.425, 2.686, 14.957], [4.951, 4.938, 12.693], [6.315, 6.852, 15.197], [8.093, 6.023, 16.182], [6.463, 3.904, 11.74], [7.974, 2.488, 18.808], [3.466, 8.094, 15.026], [7.294, 9.85, 15.238], [0.355, 7.21, 16.207], [1.944, 4.077, 17.923], [0.487, 3.273, 16.319], [4.024, 0.981, 17.224]]}, "notes_on_the_results": {"known_limit": "Where our DFT code holds a lanthanide's 4f shell in the core, it uses pslibrary's PAW files with an added f projector. That projector was set by agreement with VASP, so a repeat in VASP isn't wholly independent. "}, "run_times": ["melt and quench of 2 cells with the learned potential PET-MAD, 64 runs (162 atoms): 2,083 to 5,245 s each on 4 vCPUs (AMD EPYC, Intel Xeon).", "r²SCAN relaxation in our DFT code, 128 runs (162 atoms): 116 to 1,040 s each on 16 vCPUs (AMD EPYC, Intel Xeon).", "HSE06 single point in our DFT code, 4 runs (162 atoms): 441 to 1,067 s each on 16 vCPUs (AMD EPYC, Intel Xeon)."]}